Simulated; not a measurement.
{"what": "The least recoil energy that knocks MoBr off a surface, as in sputtering and in the ion step of plasma atomic layer etching", "surface": "bare Mo(110), then modified (added Br: 6 in the cell, or 7.2 per nm²)", "kick": "It's given to the group MoBr, led by its Mo, with ligands that it shared with its neighbours, along the outward normal. All its atoms get the same velocity, whereas a real collision usually hits one. Of a recoil of the Mo alone, only 55% would be the motion of the group as a whole, so its threshold could be quite different.", "series": "Other records change the material, its ending, the modifier, its coverage, the kicked atoms or the angle.", "method": "Born–Oppenheimer molecular dynamics in plane-wave PAW DFT, with r²SCAN in VASP, a cutoff of 400 eV and no dipole correction. It has a shifted 2×2 mesh, Gaussian smearing of 0.2 eV, whose free energy it follows, and the PAW files Br and Mo.", "search": "The kicked atoms are given one common velocity, and the rest start still, at 0 K. Velocity Verlet moves them on VASP's forces, with no thermostat and a time step that keeps each move under about 0.1 Å. As bonds stretch, the electrons are solved again from spin-polarised starts, and a lower state is taken. A trial near the threshold then goes back to about where that state became the lower. The energy that it still gains is added to the outward motion of the kicked atoms and their ligands. A trial ends once the leading atom has turned back, or has come clear, with whatever it carries, by 2.5 Å more than the covalent radii's sum and at least 4 Å, or by 0.8 Å less once it's over the whole slab and pulled by under 0.2 eV/Å. One that does neither in 1.6 ps or 700 steps, or that nears the slab's next image, counts as not leaving. One that is clear counts as leaving if it has energy to spare. That is its kinetic energy along the normal, less the binding that remains and the numerical drift of the total energy, of which a hot molecule, or one with atoms that weren't kicked, is charged only its rise's share. The binding comes from the slab and the fragment calculated apart, each neutral and as it stands. Kicks are tried until one that takes it off and one that doesn't lie within 6%. That assumes that a stronger kick never does less, which can fail where the atom runs into others or can take them with it. Where that seemed likely, a weaker kick was tried too.", "limits": "This is one site and one direction, and counts only the first flight. What leaves is taken to be neutral, and the electrons stay in their lowest state that was found. Their total spin is free to change, which a real flight may be too quick for, and would then cost more. There are no vibrations, which would spread the threshold, and no spin–orbit coupling, which would lower it for a heavy open-shell atom. It isn't the ion energy at which sputtering begins, since an ion passes on only part of its energy, and that has to be turned outwards.", "check_against_measurements": "Three thresholds in r²SCAN were checked against electron-beam damage. A threshold's largest part is the energy to free an atom, which was checked by 24 elements' cohesive energies, without zero-point or spin–orbit terms. In r²SCAN those are a mean of 0.36 eV (6%) off, and the differences between elements 0.51 eV (25%), of which 94% have the right sign. The three thresholds meet the marks that were set beforehand, but those differences miss theirs, of 20%, so a comparison between elemental solids is rough. Mo's own cohesive energy is 5.70 eV, 16.5% under the measured one (Kittel, 2005). Its bonds to other elements weren't checked.", "slab": "Mo₆₀Br₆, over 84 Å². The slab was cut from the bulk crystal, with 5 atomic layers. The lowest 2 are held at the bulk's places. The modified layer is the lowest, in r²SCAN+rVV10 in our DFT code, of those that learned potentials proposed after 11,353 trial structures. A plasma leaves a layer that is less ordered, and often thicker. Its lattice is r²SCAN+rVV10's, from our DFT code. Its free atoms were relaxed in r²SCAN in VASP, to a largest force of 0.03 eV/Å.", "threshold_in_r²SCAN": {"eV": 11.0, "between_eV": [10.46, 11.04], "found": "where the spare energy vanishes, by interpolation", "the_Mo_leaves_just_above_it_as": "MoBr", "ratio_to_the_frozen_removal_energy": 1.35}, "the_kicked_atoms": {"about": "In r²SCAN, before the kick. Bonds are judged by distance, up to 1.25 times the covalent radii's sum, but none is counted between a compound's cations, and only one for an H on a non-metal. Bader's charges scatter by about 0.1 e between like atoms.", "kicked_mass_Da": 175.9, "depth_of_the_Mo_under_the_highest_atom_Å": 2.07, "bonds_to_the_rest_Å": {"Mo–Mo": [2.62, 2.63, 2.73, 2.74, 2.83, 2.83, 3.08, 3.16, 3.18, 3.18], "Mo–Br": [2.84], "Br–Mo": [2.6, 2.7]}, "bonds_within_the_group_Å": {"Mo–Br": [2.84]}, "in_the_way": "Going straight, a kicked Mo would pass 1.95 Å from Br 60. They're 2.84 Å apart at rest, and their covalent radii sum to 2.74. So it probably has to squeeze past, and the threshold may not be a measure of its bonds alone.", "Bader_charges_e": {"the_kicked_Mo": 0.2, "the_whole_group": -0.3, "mean_of_the_atoms_that_hold_it": {"Br": -0.5, "Mo": 0.14}}}, "frozen_removal_energy": {"about": "The energy to take the kicked atoms far away with every atom frozen, theirs and the slab's, as single points on the r²SCAN structure. The slab and the free atoms are each neutral, and each the lowest that a few starting spins led to. The other methods start from r²SCAN's electronic states, and only rVV10 has long-range dispersion. Nothing relaxes, so it's more than a desorption energy.", "eV": {"r²SCAN": 8.11, "r²SCAN+rVV10": 8.76, "PBEsol": 9.85, "RPBE": 7.21}, "the_methods": "agree that it costs energy", "spread_eV": 2.64, "spread_%_of_r²SCAN's": 32.5, "moments_in_r²SCAN_μB": {"free MoBr": 5, "the slab that is left": 0.07}}, "trials_in_r²SCAN": [{"kick_eV": 10.46, "outcome": "MoBr comes clear, but would fall back", "after_fs": 596, "steps_calculated": 124, "highest_rise_of_the_group's_centre_Å": 5.12, "kinetic_energy_along_the_normal_eV": 0.05, "binding_that_remains_eV": 0.1, "spare_eV": -0.04, "gained_by_changes_of_spin_state_eV": 0.01, "drift_of_the_total_energy_%_of_the_kick": -0.2}, {"kick_eV": 11.04, "outcome": "MoBr leaves", "after_fs": 526, "steps_calculated": 117, "highest_rise_of_the_group's_centre_Å": 5.44, "kinetic_energy_along_the_normal_eV": 0.06, "binding_that_remains_eV": 0.07, "spare_eV": 0.0, "gained_by_changes_of_spin_state_eV": 0.01, "drift_of_the_total_energy_%_of_the_kick": -0.3}, {"kick_eV": 11.65, "outcome": "MoBr leaves", "after_fs": 492, "steps_calculated": 116, "highest_rise_of_the_group's_centre_Å": 6.2, "kinetic_energy_along_the_normal_eV": 0.27, "binding_that_remains_eV": 0.02, "spare_eV": 0.26, "gained_by_changes_of_spin_state_eV": 0.01, "drift_of_the_total_energy_%_of_the_kick": -0.1}], "the_slowest_flight_that_left": {"about": "In r²SCAN, after the kick of 11.04 eV. The rise, the kinetic energy and the pull are along the normal, for the centre of mass of the kicked atoms with any ligands that hung on them, less any that have broken away. Their moment is that within the PAW spheres, which hold only part of it.", "columns": ["fs", "rise_Å", "kinetic_energy_eV", "the_cell's_potential_energy_eV", "pull_back_eV_per_Å", "moment_μB"], "rows": [[15.76, 0.54, 9.86, 1.16, 3.67, 0.0], [32.77, 1.06, 7.38, 3.22, 5.15, 1.39], [51.35, 1.55, 5.39, 3.95, 2.97, 2.54], [71.94, 2.02, 4.22, 4.68, 2.3, 3.13], [99.0, 2.56, 3.04, 5.92, 2.06, 3.51], [128.31, 3.05, 2.12, 6.9, 1.76, 3.74], [164.98, 3.54, 1.33, 7.7, 1.37, 3.92], [207.86, 4.0, 0.81, 8.02, 0.88, 3.99], [269.58, 4.51, 0.49, 8.1, 0.65, 3.82], [364.18, 5.01, 0.09, 8.84, 0.56, 3.91]], "hardest_pull_eV_per_Å": 5.33, "at_a_rise_of_Å": 0.89, "as_MoBr_comes_clear": {"angle_from_the_normal_deg": 61, "kinetic_energy_of_its_sideways_motion_eV": 0.19, "kinetic_energy_of_its_rotation_and_vibration_eV": 0.33, "kinetic_energy_of_the_slab_eV": 2.83, "largest_move_of_an_atom_of_the_slab_Å": 2.78}}, "tests_of_the_method": {"The frozen removal energy in r²SCAN on a shifted 4×4 mesh": {"eV": 8.11, "difference_eV": 0.01, "difference_%": 0.1}}, "structure": {"about": "In Å, with atoms counted from 0.", "cell": [[10.428, 0.0, 0.0], [-3.792, 8.044, 0.0], [0.0, 0.0, 25.0]], "symbols": ["Mo", "Mo", "Mo", "Mo", "Mo", "Mo", "Mo", "Mo", "Mo", "Mo", "Mo", "Mo", "Mo", "Mo", "Mo", "Mo", "Mo", "Mo", "Mo", "Mo", "Mo", "Mo", "Mo", "Mo", "Mo", "Mo", "Mo", "Mo", "Mo", "Mo", "Mo", "Mo", "Mo", "Mo", "Mo", "Mo", "Mo", "Mo", "Mo", "Mo", "Mo", "Mo", "Mo", "Mo", "Mo", "Mo", "Mo", "Mo", "Mo", "Mo", "Mo", "Mo", "Mo", "Mo", "Mo", "Mo", "Mo", "Mo", "Mo", "Mo", "Br", "Br", "Br", "Br", "Br", "Br"], "positions": [[-0.474, 4.692, 2.0], [0.0, 7.373, 2.0], [1.422, 0.67, 2.0], [1.896, 3.352, 2.0], [2.37, 6.033, 2.0], [4.266, 2.011, 2.0], [4.74, 4.692, 2.0], [5.214, 7.373, 2.0], [6.636, 0.67, 2.0], [7.11, 3.352, 2.0], [-2.844, 6.033, 2.0], [-0.948, 2.011, 2.0], [0.948, 5.362, 4.223], [5.214, 0.0, 4.223], [2.844, 1.341, 4.223], [3.318, 4.022, 4.223], [3.792, 6.703, 4.223], [5.688, 2.681, 4.223], [6.162, 5.362, 4.223], [0.0, 0.0, 4.223], [8.058, 1.341, 4.223], [-1.896, 4.022, 4.223], [-1.422, 6.703, 4.223], [0.474, 2.681, 4.223], [2.37, 6.028, 6.457], [6.636, 0.675, 6.431], [4.266, 2.006, 6.457], [4.74, 4.696, 6.431], [5.215, 7.37, 6.455], [7.111, 3.348, 6.455], [-2.844, 6.031, 6.441], [1.422, 0.678, 6.466], [-0.948, 2.009, 6.441], [-0.474, 4.7, 6.466], [-0.002, 7.37, 6.437], [1.894, 3.348, 6.437], [3.778, 6.734, 8.644], [8.057, 1.348, 8.687], [5.673, 2.712, 8.644], [6.161, 5.37, 8.687], [0.007, -0.008, 8.681], [-1.889, 4.014, 8.681], [-1.425, 6.704, 8.716], [2.85, 1.333, 8.677], [0.471, 2.683, 8.716], [0.954, 5.355, 8.677], [5.206, 0.003, 8.688], [3.31, 4.025, 8.688], [5.187, 7.37, 10.901], [-0.919, 1.962, 10.771], [7.083, 3.348, 10.901], [-2.815, 5.984, 10.772], [1.387, 0.731, 10.916], [-0.509, 4.753, 10.916], [0.02, 7.321, 10.779], [4.287, 2.034, 10.899], [1.916, 3.3, 10.779], [2.391, 6.056, 10.899], [6.602, 0.736, 10.739], [4.706, 4.758, 10.739], [6.896, 7.181, 12.975], [3.363, 7.615, 12.981], [1.445, 4.613, 12.976], [-1.635, 3.159, 12.975], [-0.451, 8.635, 12.976], [5.259, 3.593, 12.981]], "held_atoms": [0, 1, 2, 3, 4, 5, 6, 7, 8, 9, 10, 11, 12, 13, 14, 15, 16, 17, 18, 19, 20, 21, 22, 23], "kicked_atoms": [52, 64], "direction_of_the_kick": [0, 0, 1], "moves_of_over_0.2_Å_by_the_end_of_the_trial_at_11.04_eV": {"Mo 48": [0.0, -0.19, -0.11], "Mo 52": [4.04, 1.87, 6.13], "Mo 57": [0.01, -0.2, -0.09], "Mo 59": [0.11, -0.26, 0.13], "Br 60": [0.45, 1.2, -0.79], "Br 61": [0.15, -0.27, -0.09], "Br 62": [-0.22, -0.04, -0.14], "Br 63": [-0.21, 0.1, -0.06], "Br 64": [-0.2, 1.26, 4.62], "Br 65": [-1.32, -2.44, 0.13]}}, "run_times": ["r²SCAN relaxation in VASP (66 atoms): 1,243 s on 32 vCPUs (Intel Xeon).", "single point in VASP (r²SCAN), 7 runs (64 to 66 atoms): 188 to 1,186 s each on 32 vCPUs (AMD EPYC).", "single points of a free atom or molecule in VASP, in several spin states (r²SCAN), 4 runs (2 atoms): 203 to 323 s each on 16 vCPUs (AMD EPYC, Intel Xeon).", "a leg of a r²SCAN trajectory in VASP, 14 runs (66 atoms): 2,449 to 9,115 s each on 32 vCPUs (AMD EPYC, Intel Xeon).", "single points in VASP (r²SCAN, r²SCAN+rVV10, PBEsol, RPBE), 2 runs (64 to 66 atoms): 297 to 539 s each on 32 vCPUs (AMD EPYC).", "single points of a free atom or molecule in VASP, in several spin states (r²SCAN, r²SCAN+rVV10, PBEsol, RPBE) (2 atoms): 210 s on 16 vCPUs (AMD EPYC).", "r²SCAN single point in VASP, with Bader's charges by critic2 (66 atoms): 323 s on 32 vCPUs (Intel Xeon)."]}